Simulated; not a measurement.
{"formula": "Na3SnSiO4(BO3)", "space_group": "P2_1/m", "property": "refractive index and optical absorption", "method": {"name": "r²SCAN by independent particles, moved to HSE06's gap, without excitons, local fields, phonons or spin–orbit coupling", "program": "dft", "known_error": "In our tests on 54 crystals with direct gaps over 1.2 eV, it missed the refractive index measured below the gap by 3% on average, while Abbe numbers were about a quarter too high, and absorption near the edge was often only half the measured."}, "notes": ["The remaining notes are on the crystal's structure and ground state.", "The gap in r²SCAN is typically 20 to 30% too narrow, by our tests."], "values": {"refractive_index_at_long_wavelengths": 1.61, "electronic_permittivity": 2.58, "refractive_index_at_589_nm": 1.62, "refractive_index_at_589_nm_by_polarisation": {"along b": 1.6, "nearly perpendicular to the bc plane": 1.61, "at 5° from c": 1.65}, "birefringence_at_long_wavelengths": 0.047, "birefringence_at_589_nm": 0.049, "abbe_number": 56, "onset_of_direct_absorption_at_1_per_μm_eV": 5.51, "onset_above_band_gap_eV": 0.61, "onset_of_direct_absorption_at_10_per_μm_eV": 6.79, "direct_absorption_at_589_nm_per_μm": 0, "efficiency_of_an_ideal_solar_cell_0.5_μm_thick_by_direct_absorption_percent": 0.0}, "structure": {"cell": {"a": 5.281, "b": 6.677, "c": 8.987, "beta": 91.56}, "sites": [["Na", "2e", 0.2337, 0.25, 0.0803], ["Na", "4f", 0.2538, 0.5065, 0.7509], ["Sn", "2e", 0.7831, 0.25, 0.6603], ["Si", "2e", 0.2837, 0.25, 0.4243], ["B", "2e", 0.7214, 0.25, 0.9394], ["O", "2e", 0.1394, 0.25, 0.5811], ["O", "2e", 0.5239, 0.25, 0.8298], ["O", "2e", 0.591, 0.25, 0.4613], ["O", "2e", 0.6814, 0.25, 0.0851], ["O", "2e", 0.9599, 0.25, 0.8746], ["O", "4f", 0.2087, 0.0579, 0.3211]], "relaxed_in": "r²SCAN", "starting_structure": "a calculated one from the Materials Project"}, "ground_state": {"method": "r²SCAN", "program": "dft", "energy_above_hull_meV_per_atom": 0, "magnetic_order": "none"}, "notes_on_the_results": {"notes": ["Every transition is moved up by 1.09 eV, which makes the least direct gap 4.90 eV, as in HSE06. That is also its band gap.", "The transition across r²SCAN's least direct gap, at Γ, is forbidden or nearly so: its Kane energy 2|p|²/m is under 0.01 eV. The first transition at that point whose mean Kane energy is 1 eV or more lies 1.77 eV higher.", "Direct absorption that is under 1 per μm, but can still matter in a thick piece, begins at the least direct gap of 4.90 eV.", "Some polarisation reaches 1 per μm at 5.39 eV, and at 5.94 eV all of them do, a spread of 0.55 eV. The first polarisation lies at 12° from a and the last at 11° from c, 89° apart.", "Up to 12 eV, the mean ε₂, smoothed by 0.1 eV, has peaks of 1.4 at 8.1 eV and 2.8 at 11.1 eV.", "The onsets share the error of HSE06's gap. In our tests on crystals other than halides to which it gave 4 to 6 eV, HSE06 missed 14 measured band gaps by 0.4 eV on average, nearly always too narrow, and 28 edges of absorption by as much, either way."]}, "run_times": {"this_property": ["HSE06 single point with band energies (26 atoms, 24 k-points, bands at 4 k-points): 39 s on 16 vCPUs (Intel Xeon).", "r²SCAN single point with independent-particle optics (26 atoms, 72 k-points, 36-point k-mesh for the optics, 162 bands, k·p interpolation between the k-points): 17 s on 16 vCPUs (AMD EPYC).", "r²SCAN single point with independent-particle optics (26 atoms, 72 k-points, 1 k-point for the optics, 43 empty bands): 17 s on 16 vCPUs (Intel Xeon).", "Together these used 19 vCPU-minutes."]}}